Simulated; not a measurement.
{"formula": "SrIn2NpF8", "space_group": "Pmmm", "property": "Mössbauer parameters", "of": {"nucleus": "237Np"}, "method": {"name": "r²SCAN", "program": "dft", "known_error": "In our tests its isomer shifts missed 6 measured ones by 6 mm/s on average, of a range of 92."}, "notes": ["The parameters are for atoms at rest. They are calculated with harder PAW data than usual. Velocities are for the γ ray of 59.54 keV. They are calculated without the U, on the structure and in the magnetic order that r²SCAN+U gave. The coupling is eQVzz, for the ground level's tabulated quadrupole moment Q of +3886 mb (Stone, IAEA, INDC(NDS)-0833, 2021).", "The isomer shift is against NpAl₂, from the density at the nucleus by a straight line that is fitted to the measured shifts of 6 sites. So few sites, of which only one is in a metal, make the known error itself unsure. The one of Np(VI) was missed by 16 mm/s when it was left out of the fit. We haven't compared this nucleus's calculated couplings with measured ones.", "Spin–orbit coupling is left out, which can move the gradients at and beside In and Np. In our tests it moved some heavy elements' by next to nothing, and Bi's in Bi₂Se₃ by over half.", "The gradients are those of the magnetic state, whose order, uneven filling of the orbitals or slight distortion can give a site a gradient or an asymmetry that the structure's symmetry forbids.", "The remaining notes are on the crystal's structure and ground state.", "The ground state's moments on neptunium are the spins alone, without the orbital moments that spin–orbit coupling brings. The real moments on neptunium, and their order, may be quite different, or they may vanish.", "r²SCAN+U can choose the wrong magnetic order, or give one to a crystal that really has none."], "caution": "The crystal's structure or ground state is in some doubt; see the notes after the results.", "values": {"sites": {"Np": {"isomer_shift_mm_per_s": -4, "quadrupole_coupling_mm_per_s": null}}}, "structure": {"cell": {"a": 3.987, "b": 6.6, "c": 8.068}, "sites": [["Sr", "1a", 0, 0, 0], ["In", "2t", 0.5, 0.5, 0.2321], ["Np", "1c", 0, 0, 0.5], ["F", "2o", 0.5, 0.228, 0], ["F", "2p", 0.5, 0.1852, 0.5], ["F", "4u", 0, 0.1967, 0.2758]], "relaxed_in": "r²SCAN+U (U = 1 eV on Np)", "starting_structure": "a calculated one from the Alexandria database"}, "ground_state": {"method": "r²SCAN+U", "program": "dft", "energy_above_hull_meV_per_atom": 144, "magnetic_order": "ferromagnetic", "kind_of_order_is_decided_in_this_method": false}, "notes_on_the_results": {"notes": ["At Np the calculation gives a quadrupole coupling eQVzz of −38.64 mm/s, from Vzz = −19.7 along c and η = 0.33, with Vzz in 10²¹ V/m².", "No quadrupole coupling is given as a value, since the f shell may be partly filled, and this calculation can't be relied on for which of its orbitals are filled.", "No hyperfine field is given, since at Np it usually comes mostly from the 5f electrons' orbital moment, which needs spin–orbit coupling.", "The remaining notes are on the crystal's structure and ground state.", "The magnetic order is undecided, since the lowest states are too close to rank with confidence.", "The electrons with a U may settle in several states, and this is the lowest that a search found in this cell."]}, "run_times": {"this_property": ["r²SCAN single point (12 atoms, 54 k-points, spin-polarised): 27 s on 4 vCPUs (AMD EPYC).", "r²SCAN single point (12 atoms, 200 k-points, spin-polarised): 18 s on 16 vCPUs (Intel Xeon).", "r²SCAN single point with electric field gradients (12 atoms, 200 k-points, spin-polarised, 800 eV cutoff): 64 s on 16 vCPUs (Intel Xeon).", "Together these used 24 vCPU-minutes."]}}